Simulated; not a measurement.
{"formula": "C30H30N4O8", "space_group": "P-1", "property": "refractive index and optical absorption", "method": {"name": "r²SCAN+rVV10 by independent particles, moved to HSE06's gap, without excitons, local fields, phonons or spin–orbit coupling", "program": "dft", "known_error": "In our tests on three crystals of molecules or rare-gas atoms the refractive index was 6 to 9% too high, partly because their relaxed cells are denser than the measured ones."}, "notes": ["Local fields, which are strong in a molecule or a molecular ion, would lower the index most along its bonds, and can halve the birefringence, though they hardly changed a carbonate's.", "The onsets rest on HSE06's gap, which is too narrow in such crystals, and leave out excitons, which lower a real edge and so take back much of that error, or reverse it. In our two tests, that gap lay 0.3 and 0.4 eV above the measured edge of absorption.", "Coordinates of k are in the reciprocal axes of the conventional cell."], "caution": "Some of these results are doubtful; see the notes after them.", "values": {"refractive_index_at_long_wavelengths": 1.82, "electronic_permittivity": 3.3, "refractive_index_at_589_nm": 1.9, "refractive_index_at_589_nm_by_polarisation": {"at 26° from a": 1.56, "at 37° from b": 1.95, "at 42° from c": 2.14}, "birefringence_at_long_wavelengths": 0.479, "birefringence_at_589_nm": 0.574, "abbe_number": null, "onset_of_direct_absorption_at_1_per_μm_eV": 2.5, "onset_above_band_gap_eV": 0.01, "onset_of_direct_absorption_at_10_per_μm_eV": 3.82, "direct_absorption_at_589_nm_per_μm": 0, "efficiency_of_an_ideal_solar_cell_0.5_μm_thick_by_direct_absorption_percent": 9.3}, "structure": {"cell": {"a": 7.29, "b": 9.558, "c": 9.861, "alpha": 87.89, "beta": 88.5, "gamma": 66.7}, "sites": [["C", "2i", 0.0347, 0.1219, 0.441], ["C", "2i", 0.0593, 0.8635, 0.4329], ["C", "2i", 0.0957, 0.9849, 0.3732], ["C", "2i", 0.2014, 0.3117, 0.1147], ["C", "2i", 0.2021, 0.5695, 0.0533], ["C", "2i", 0.2156, 0.8139, 0.9716], ["C", "2i", 0.2456, 0.4154, 0.0181], ["C", "2i", 0.2516, 0.6611, 0.9508], ["C", "2i", 0.2714, 0.8948, 0.8729], ["C", "2i", 0.27, 0.4249, 0.5685], ["C", "2i", 0.3275, 0.3637, 0.8928], ["C", "2i", 0.3399, 0.6, 0.8261], ["C", "2i", 0.3648, 0.8221, 0.7534], ["C", "2i", 0.4374, 0.9032, 0.6469], ["C", "2i", 0.4445, 0.388, 0.6637], ["H", "2i", 0.0614, 0.2167, 0.3945], ["H", "2i", 0.1044, 0.7587, 0.3779], ["H", "2i", 0.1084, 0.4846, 0.226], ["H", "2i", 0.1482, 0.8638, 0.0668], ["H", "2i", 0.1972, 0.0561, 0.2096], ["H", "2i", 0.1709, 0.3698, 0.604], ["H", "2i", 0.1837, 0.5476, 0.5611], ["H", "2i", 0.2468, 1.0128, 0.8873], ["H", "2i", 0.3265, 0.3844, 0.4676], ["H", "2i", 0.3585, 0.2476, 0.8659], ["H", "2i", 0.3955, 0.0224, 0.6706], ["H", "2i", 0.3755, 0.8972, 0.5487], ["H", "2i", 0.4, 0.1515, 0.3623], ["H", "2i", 0.453, 0.5619, 0.3736], ["H", "2i", 0.4722, 0.7343, 0.321], ["O", "2i", 0.1186, 0.3729, 0.2306], ["O", "2i", 0.1256, 0.6222, 0.1665], ["O", "2i", 0.195, 0.9617, 0.2522], ["O", "2i", 0.2363, 0.1783, 0.0912], ["N", "2i", 0.3739, 0.4495, 0.7994], ["N", "2i", 0.3966, 0.6773, 0.7308]], "relaxed_in": "r²SCAN+rVV10", "starting_structure": "a measured one from the Crystallography Open Database"}, "ground_state": {"method": "r²SCAN+rVV10", "program": "dft", "energy_above_hull_meV_per_atom": 166, "magnetic_order": "none"}, "notes_on_the_results": {"notes": ["Every transition is moved up by 0.79 eV, which makes the least direct gap 2.49 eV, as in HSE06. That is also its band gap.", "The transition across r²SCAN+rVV10's least direct gap, at the zone-boundary point k = (0, 0.5, 0), is weak: its Kane energy 2|p|²/m is 0.07 eV, as a mean over polarisations. The first transition at that point whose mean Kane energy is 1 eV or more lies 1.29 eV higher.", "Some polarisation reaches 1 per μm at 2.49 eV, but from 3.51 to 3.74 eV none does, and only at 4.34 eV do they all. The first polarisation lies at 39° from c and the last at 47° from a, 30° apart. In between, the strongest absorption falls back to 0.00 per μm, at 3.64 eV.", "Up to 9 eV, the mean ε₂, smoothed by 0.1 eV, has 9 peaks, of which the lowest in energy and the most prominent are 0.39 at 2.8 eV, 1.9 at 3.9 eV, 4.0 at 4.7 eV and 1.9 at 7.3 eV.", "The mean index rises by 0.1209 from 656 to 486 nm, for an Abbe number of 7.4, which doesn't count, since the crystal absorbs at or near those wavelengths.", "Sunlight (AM1.5G) offers 6.3 mA/cm² above the band gap of 2.49 eV, of which a film 500 nm thick on a mirror, with no reflection at its front, absorbs 4.6. With only the radiative loss of a perfect absorber with that gap, a film's efficiency would be 9.3%.", "A weaker band lies below the main absorption, and the onset at 1 per μm may be either's.", "The remaining notes are on the crystal's structure and ground state.", "Its volume ends 8% smaller than in the measured structure from which it began. The calculation leaves out thermal and zero-point expansion.", "In our tests on crystals of molecules, so narrow a gap in r²SCAN+rVV10 was typically 25 to 40% narrower than HSE06's, which may itself be too narrow."]}, "run_times": {"this_property": ["HSE06 single point with band energies (72 atoms, 18 k-points, bands at 6 k-points): 40 s on 32 vCPUs (Intel Xeon).", "r²SCAN+rVV10 single point with independent-particle optics (72 atoms, 36 k-points, 271 bands, k·p interpolation between the k-points): 65 s on 16 vCPUs (Intel Xeon).", "r²SCAN+rVV10 single point with independent-particle optics (72 atoms, 36 k-points, 1 k-point for the optics, 91 empty bands): 51 s on 16 vCPUs (Intel Xeon).", "Together these used 52 vCPU-minutes."]}}